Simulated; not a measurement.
{"formula": "SrSiO3", "space_group": "P2_1/c", "property": "point defect", "of": {"defect": "O vacancy", "site": ["O", "4e", 0.3979, 0.629, 0.5471]}, "method": {"name": "r²SCAN supercell at one k-point, searched from several starting structures in PBEsol, corrected for its size, and set against HSE06's band edges", "program": "VASP 6.6.1, with our DFT code for the band edges and the permittivity, and pydefect 0.10.1 for the correction", "known_error": "Seven anion vacancies' levels were 0.6 eV from measured ones on average; formation energies were 0.5 eV off for Schottky and Frenkel pairs, nearly all in halides, and a like calculation of neutral oxygen vacancies was 0.8 eV off."}, "notes": ["The remaining notes are on the crystal's structure and ground state.", "The measured crystal that matches it was made under high pressure, and may be only metastable at normal pressure.", "A real form can lie above another if it is made at high pressure or temperature. DFT can also misrank two forms, as r²SCAN puts rutile above anatase, and hcp Co above bcc.", "The gap in r²SCAN is typically 20 to 30% too narrow, by our tests."], "caution": "Some of these results are doubtful; see the notes after them.", "structure": {"cell": {"a": 7.476, "b": 6.079, "c": 13.487, "beta": 117}, "sites": [["Sr", "4e", 0.2151, 0.0994, 0.1256], ["Sr", "4e", 0.2565, 0.5907, 0.3404], ["Si", "4e", 0.1586, 0.0881, 0.4081], ["Si", "4e", 0.4505, 0.6498, 0.1183], ["O", "4e", 0.0122, 0.6163, 0.8529], ["O", "4e", 0.0564, 0.176, 0.8997], ["O", "4e", 0.3072, 0.0898, 0.3441], ["O", "4e", 0.318, 0.0596, 0.5422], ["O", "4e", 0.3979, 0.629, 0.5471], ["O", "4e", 0.4333, 0.6737, 0.2312]], "relaxed_in": "r²SCAN", "starting_structure": "a measured one from the Crystallography Open Database"}, "values": {"host_band_gap_eV": 6.51, "stable_charges": [2, 0], "further_charges_may_be_stable": true, "transition_levels": [{"charges": "+2/0", "above_valence_band_eV": 3.55, "below_conduction_band_eV": 2.96}], "formation_energy_with_fermi_level_at_valence_band_top_eV": {"+2": -5.97, "+1": -2.0, "0": 1.13}, "formation_energy_with_fermi_level_in_mid_gap_eV": 0.54, "growth_for_these_energies": {"favours_the_defect": "most", "chemical_potentials_from_elements_at_0_K_eV": {"O": -4.69}, "in_equilibrium_with": ["elemental Si", "solid Sr₂SiO₄ from the Materials Project"]}, "opposite_growth": {"chemical_potentials_from_elements_at_0_K_eV": {"O": -1.1}, "in_equilibrium_with": ["O₂ gas at 1000 K and 1 bar"], "adds_to_formation_energy_eV": 3.59}, "capture_of_a_carrier": {"charge_before": 1, "captures": "electron", "zero_phonon_line_eV": 3.38, "relaxation_energy_eV": 1.51, "mean_phonon_energy_meV": 69, "huang_rhys_factor": 21.8, "classical_barrier_to_nonradiative_capture_eV": 0.57, "emission_peak_if_radiative_eV": 1.86, "emission_width_at_300_K_eV": 0.82}}, "ground_state": {"method": "r²SCAN", "program": "our DFT code", "energy_above_hull_meV_per_atom": 26, "magnetic_order": "none"}, "notes_on_the_results": {"notes": ["Charges from +2 to 0 were calculated, in a supercell of 80 atoms whose images lie 9.6 Å apart. There, at one mean-value k-point, away from Γ, VASP relaxed eight defect structures with PBEsol, and then, with r²SCAN, the best at each charge that the defect held. A relaxation stops, often at its first step in the second functional, once it is predicted to gain under 4 meV more in the first or 8 meV in the second, and that gain is counted. One that runs out of steps may have up to 50 meV left. The size correction (after Kumagai and Oba) uses a static permittivity of 7.5 to 10.2 by axis. Of three sites it is on the one that is lowest at a charge of +2, by 0.82 and 2.00 eV in PBEsol. Its other charges were started only there, and on another site its levels may differ. Of the six sites that O has, only three were calculated.", "Aligned by the mean electrostatic potential, HSE06's valence-band top lies 0.81 eV below r²SCAN's, and its conduction-band bottom 0.22 eV above r²SCAN's, whose gap is 5.48 eV with the supercell's settings. Unless it is said below, a deep level stays put while those edges move, so its depth changes by that edge's shift.", "The level (+2/0) takes more than one electron at once (negative U), and there the charge +1 lies 0.42 eV higher.", "At a charge of +2, one Si atom nearby moves 1.1 Å away from the site, and then has 4 O at 1.57 to 1.74 Å. At a charge of 0, its nearest Si (at first 1.59 Å away) moves about 0.25 Å inwards.", "At a charge of +1 the defect can capture an electron from the conduction-band bottom, which frees 3.38 eV. The atoms then move, by 3.0 amu^½ Å in mass-weighted distance, and give 1.51 eV to phonons, so the emission peaks at 1.86 eV. Of that relaxation, 0.44 eV is the correction for the cell's size, mostly for the ions' polarisation beyond it. The motion and its forces are only those within the cell. By the forces that set off that motion, the phonons' mean energy is 69 meV, and so the Huang–Rhys factor is 22. That makes the band 0.76 eV wide at half its height in the cold, and 0.82 eV at 300 K. The two states' parabolas cross 0.57 eV up, which is the classical barrier to capture without light. Any error in HSE06's gap passes into these energies. This capture is at the level (+1/0), 3.13 eV above the valence-band top and 3.38 eV below the conduction-band bottom. That isn't among the levels above, since the state at a charge of +1 misses being stable by 0.42 eV where it comes nearest. In that state, with one unpaired electron and 61% of the atoms' spin on one Si and one O, its nearest Si (at first 1.59 Å away) moves about 0.05 Å inwards. Stiff modes rule the phonons' mean energy, so the Huang–Rhys factor is a lower bound. The electron is taken from its band's edge, though by this method it first traps itself in this crystal, by perhaps 0.17 eV, which would lower the zero-phonon line by as much. In our tests in GaN, this method's emission peaks were 0.15 to 0.9 eV too low.", "No run was made at a negative charge, since the search stops where PBEsol shows no level of the defect's own for more electrons, so such a state isn't ruled out.", "O₂ is taken as no richer than at 1000 K and 1 bar, and all else is at 0 K. With the Fermi level less than 2.98 eV above the valence-band top its energy is below zero, so it would form until it had pushed the Fermi level back.", "Only the nearest neighbours are listed, so longer bonds may be left out. HSE06 often makes so wide a gap too narrow, by a few tenths of an eV or, in the widest, by over 2 eV, so levels may lie further from one edge or both than is given, and one just inside the true gap may be missed. The edges' error also passes into the formation energies of charged states, and of those with a shallow or localised carrier.", "The remaining notes are on the crystal's structure and ground state.", "The crystal lies 26 meV per atom above another structure of this formula, a measured one (COD 2006166) in space group C2/c."]}, "run_times": {"this_property": ["Our DFT code, r²SCAN single point (40 atoms, 18 k-points): 12 s on 4 vCPUs (AMD EPYC 9R45).", "Our DFT code, HSE06 single point with band energies (40 atoms, 12 k-points, bands at 1 k-point): 93 s on 16 vCPUs (Intel Xeon).", "Our DFT code, r²SCAN single point with band energies (40 atoms, 36 k-points, bands at 4 k-points): 27 s on 4 vCPUs (Intel Xeon 6975P-C).", "Our DFT code, r²SCAN DFPT Γ-point phonons, permittivity and Born charges with their ground state (40 atoms, 18 k-points, further k-points of its own for the field's response): 2.2 min on 16 vCPUs (AMD EPYC).", "pydefect, finite-size charge corrections, 9 runs: 2 to 4 s each on 4 vCPUs, summing to 24 s.", "Its runs, timed or not, include those on the perfect crystal, and any on an element, but not those behind its hull of competing phases."]}}